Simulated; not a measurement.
{"formula": "Ca2GaSn", "space_group": "Amm2", "property": "Mössbauer parameters", "of": {"nucleus": "119Sn"}, "method": {"name": "r²SCAN", "program": "dft", "known_error": "In our tests its isomer shifts missed 27 measured ones by 0.12 mm/s on average, and its splittings were typically a quarter off, and too large for tin(II)."}, "notes": ["The parameters are for atoms at rest. Velocities are for the γ ray of 23.87 keV. The splitting has the sign of eQVzz, for the excited level's tabulated quadrupole moment Q of −132 mb (Stone, IAEA, INDC(NDS)-0833, 2021).", "The isomer shift is against CaSnO₃ or SnO₂, from the density at the nucleus by a straight line that is fitted to the measured shifts of 27 sites. How well it ranks similar crystals hasn't been tested.", "Spin–orbit coupling is left out, which can move the gradients at and beside Sn. In our tests it moved some heavy elements' by next to nothing, and Bi's in Bi₂Se₃ by over half.", "Where the asymmetry is near 1, the signs and Vzz's axis say little."], "values": {"sites": {"Sn": {"isomer_shift_mm_per_s": 1.86, "quadrupole_splitting_mm_per_s": 0.61, "Vzz_1e21_V_per_m2": -6.46, "asymmetry": 0.97, "Vzz_axis": "along b"}}}, "structure": {"cell": {"a": 4.345, "b": 4.593, "c": 11.36}, "sites": [["Ca", "2a", 0, 0, 0], ["Ca", "2b", 0.5, 0, 0.2784], ["Ga", "2a", 0, 0, 0.7176], ["Sn", "2b", 0.5, 0, 0.5676]], "relaxed_in": "r²SCAN", "starting_structure": "a calculated one from the Materials Project"}, "ground_state": {"method": "r²SCAN", "program": "dft", "energy_above_hull_meV_per_atom": 17, "magnetic_order": "none"}, "notes_on_the_results": {"notes": ["By Löwdin's projections, Sn's valence shell holds 1.34 s and 3.24 p electrons, of which the p orbital along the axis of Vzz holds 1.21 electrons, and the two across it 1.02 each on average. These counts move charge from anions to cations, so they compare only between sites with like neighbours, and to about 0.03 electron. In our tests an imbalance of under 0.2 electron followed the gradient poorly. In a few test crystals an s electron was worth about +3.6 mm/s of shift, and a p electron −0.4."]}, "run_times": {"this_property": ["r²SCAN single point with electric field gradients, 2 runs (4 atoms): 15 s (3,600 k-points) and 34 s (9,000 k-points) on 16 vCPUs (AMD EPYC).", "r²SCAN single point (4 atoms, 1,944 k-points): 48 s on 4 vCPUs (AMD EPYC).", "Together these used 16 vCPU-minutes."]}}